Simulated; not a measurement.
{"step": "Ta(NH3)F2* → Ta(NH3)F* + F*", "face": "ε-TaN(10-11)", "about": "Part of a network of reactions for the thermal atomic layer deposition of TaN on itself. The slab was cut from the crystal at rev-vdW-DF2's lattice (a = 5.210, c = 2.913 Å), and is 9.2 Å thick, with its lowest 58% of atoms held and N outermost. In rev-vdW-DF2 it had the lowest surface energy of 12 endings with the film's own formula, of 4 low-index faces that aren't polar, each in its smallest cell. In rev-vdW-DF2's tests of this slab with Cl, CO and an adatom, a finer k-mesh than the energies' moved an energy of adsorption by up to 0.02 eV (0.7%), a wider cell (where the site was the same) by 0.006 eV (0.3%), and more held layers by 0.03 eV (1.1%), where the percentages are of those energies' mean size. Vibrations are taken on a rigid slab, so by the reduced mass the stretch of a bond to one of its N, other than H's, can be a quarter or more too low. The film is taken to be this form of the crystal, though it may grow in another, or be amorphous.", "method": "Plane-wave PAW DFT in our DFT code. rev-vdW-DF2 made the structures and vibrations, from starts that learned potentials proposed, and r²SCAN+rVV10, optB88-vdW and RPBE are single points on those structures. optB88-vdW is close kin to rev-vdW-DF2, so their agreement shows little, and RPBE has no dispersion, so it binds large fragments too weakly. A star marks what is adsorbed. Each fragment is alone in its cell on a clean face, where a film that grows is crowded and rough. Energies are electronic, with no zero-point energy unless they say so. The slab is Ta48N48, with its lowest 56 atoms held, in a cell of 1.12 nm² by 25 Å, with a dipole correction. Its k-mesh is 2×2 shifted for structures and 3×3 shifted for energies, which are extrapolated from a Gaussian smearing of 0.2 eV. Each energy had a search for lower electronic states. rev-vdW-DF2's also tested for a magnet, and the other methods have spin only where it found one. Wavenumbers are with the slab held still, so by the reduced mass the stretch of a bond to one of its atoms is too low, by up to about half where that atom is much the lighter. Reactants and products are each at their lowest found, and apart, from runs that aren't among those timed here. Atoms count as bonded within 1.22 times the sum of their covalent radii plus 0.1 Å, and hollows of different stacking aren't told apart.", "search": "The learned potential PET-MAD began 18 scans and 40 guesses with the bonds half made, and refined the lowest, which it also tried at 24 other places. Another learned potential climbed from 32 copies of the lowest tops. DFT tried 3 of the lowest paths, and a lower one may exist. Moves between sites and conformers are taken to be faster than the step. One calculator jumped between all these structures, which is the likely cause of any warning on its trajectory's energy.", "known_errors": ["Against 15 barriers of small molecules on Ru, Rh, Ir and NiAl, derived from measurements (three are those of functionals that match molecular beams, one of them RPBE), the mean absolute error was 0.41 eV (46% of the mean size) in rev-vdW-DF2, 0.50 (55%) in r²SCAN+rVV10, 0.35 (39%) in optB88-vdW and 0.16 (18%) in RPBE. On average rev-vdW-DF2 put the 7 from the gas 0.56 eV (77%) too low, the 5 splittings on the surface 0.29 eV (31%) too low and the 3 recombinations 0.28 eV (22%) too high. In rev-vdW-DF2, 29 differences between them of over 0.2 eV (0.87 on average) were 58% off, and 86% had the right sign. So rev-vdW-DF2 missed our pass mark (0.2 eV and 25%, with differences under 50% off and 85% right in sign). RPBE met it. Trends between faces are barely tested. No measured case had a halogen, a precursor or a large ligand, or was on Mo or a silicide.", "In all 26 whole reactions that were checked against tabulated enthalpies (of metal halides, carbonyls and RuO₄), all four methods put the way from the gaseous precursor to the film too far uphill, by a mean 1.6 to 1.9 eV a molecule (47% to 57% of the mean size). Their spread doesn't show this error, and how it's shared among the steps is unknown.", "A random 162 steps were searched again on PET-MAD alone, about three times as hard and from another seed. In rev-vdW-DF2 its top was over 0.1 eV lower (about 14% of a typical barrier) in 24, and that much higher in 11. Only 10 of the lower ones were converged saddles that lead to the products, and those were at most 0.5 eV lower.", "As a test of the program alone, VASP made r²SCAN+rVV10 single points on the same structures for 1099 steps of smaller fragments without spin. Its barriers differed from our DFT code's by a mean 0.004 eV (0.6% of their mean size), and by at most 0.03."], "outcome": "The top is a saddle that was converged on DFT's forces, with a negative curvature along its mode. DFT relaxations from its two sides gave the structures before and after it. Those could stop at 0.05 eV/Å, so either may be a shelf and no true minimum.", "top_above_the_reactants_eV": {"rev-vdW-DF2": 0.92, "r²SCAN+rVV10": 0.97, "optB88-vdW": 0.9, "RPBE": 0.84, "range": "0.13 eV, 14% of their mean size (0.07 eV without RPBE)"}, "reaction_energy_eV": {"rev-vdW-DF2": -0.18, "r²SCAN+rVV10": -0.13, "optB88-vdW": -0.2, "RPBE": -0.34, "range": "0.21 eV, 99% of their mean size (0.07 eV without RPBE)", "signs": "agree"}, "rates": {"about": "By transition-state theory, at kT/h over the highest in free energy of the top and the two sides, with no tunnelling, diffusion or count of equivalent paths. Where two fragments meet, a constant is per site, and is to be multiplied by both coverages. The adsorbate's atoms vibrate harmonically on a rigid slab, with imaginary modes and those under 50 cm⁻¹ raised to that, which understates the entropy of what is loosely bound.", "°C": [200, 300, 400], "forward": {"rev-vdW-DF2_zero_point_change_to_the_top_eV": -0.02, "rev-vdW-DF2_prefactor_over_the_top_at_300_°C_per_s": "1.2e+13", "log10_rate_constant_per_s": {"rev-vdW-DF2": [3.5, 5.2, 6.4], "r²SCAN+rVV10": [2.9, 4.7, 6.0], "optB88-vdW": [3.7, 5.3, 6.5], "RPBE": [4.3, 5.9, 7.0], "range": [1.4, 1.2, 1.0], "range_without_RPBE": [0.8, 0.6, 0.5]}}, "backward": {"rev-vdW-DF2_zero_point_change_to_the_top_eV": 0.0, "rev-vdW-DF2_prefactor_over_the_top_at_300_°C_per_s": "2.4e+12", "log10_rate_constant_per_s": {"rev-vdW-DF2": [0.7, 2.7, 4.2], "r²SCAN+rVV10": [0.6, 2.7, 4.1], "optB88-vdW": [0.6, 2.7, 4.1], "RPBE": [-0.2, 2.0, 3.6], "range": [0.9, 0.7, 0.6], "range_without_RPBE": [0.1, 0.0, 0.1]}}}, "in_rev-vdW-DF2": {"apart": {"Ta(NH3)F2*": "Ta to 2 N and 4 Ta; F to 1 Ta", "Ta(NH3)F*": "Ta to 2 N and 4 Ta", "F*": "F to 1 Ta"}, "along_the_path": {"before": {"eV_against_the_top_on_the_structures_mesh": -0.31, "parting_Ta1–F2_Å": 2.04, "bonded": "Ta to 2 N and 4 Ta; F to 1 Ta"}, "top": {"eV_against_the_top_on_the_structures_mesh": 0.0, "parting_Ta1–F2_Å": 2.69, "bonded": "Ta to 2 N and 4 Ta; F to 1 Ta"}, "after": {"eV_against_the_top_on_the_structures_mesh": -1.17, "parting_Ta1–F2_Å": 5.17, "bonded": "Ta to 2 N and 4 Ta; F to 1 Ta"}}, "at_the_top": {"bonds_to_the_slab_Å": {"Ta1–N(s)": [2.0, 2.11], "Ta1–Ta(s)": [2.86, 2.95, 3.18, 3.37], "F2–Ta(s)": [2.06]}, "own_bonds_Å": {"Ta1–F3": 1.93, "Ta1–N4": 2.31, "N4–H5": 1.02, "N4–H6": 1.03, "N4–H7": 1.03}, "bader_charge_e": 0.33, "bader_charges_e": {"Ta1": 1.7, "F2": -0.77, "F3": -0.7, "N4": -1.08, "H5": 0.38, "H6": 0.41, "H7": 0.39}, "work_function_eV": {"clean": 4.28, "with_it": 3.76}, "d_band_centre_of_the_bonded_atoms_when_clean_eV": 0.95, "largest_move_of_a_slab_atom_Å": 0.19, "wavenumbers_cm-1": "96i 52 88 105 121 151 158 182 198 240 333 394 567 604 667 1208 1582 1589 3308 3409 3452", "structure_Å": "Ta1 0.00 0.00 1.06; F2 1.22 2.40 0.95; F3 0.16 -1.02 2.69; N4 -0.50 1.58 2.67; H5 -1.24 1.24 3.29; H6 -0.80 2.47 2.25; H7 0.33 1.77 3.24; Ta(s) -1.64 0.19 -1.28; Ta(s) 0.25 2.77 -0.83; Ta(s) 0.36 -2.50 -0.87; N(s) 0.43 0.71 -0.88; Ta(s) 2.51 0.04 -0.49; N(s) -1.12 -1.38 0.14"}}, "run_times": ["a search for a fragment's poses with the learned potential PET-MAD (103 atoms): 498 s on 16 vCPUs (AMD EPYC).", "a search for a step's saddles with the learned potential PET-MAD (103 atoms): 952 s on 16 vCPUs (Intel Xeon).", "rev-vdW-DF2 search for a saddle and its ends in our DFT code, with the learned potential PET-MAD choosing the steps, 3 runs (103 atoms): 525 to 1,043 s each on 16 vCPUs (AMD EPYC, Intel Xeon).", "rev-vdW-DF2 relaxation of a slab in our DFT code (96 atoms): 72 s on 16 vCPUs (AMD EPYC).", "rev-vdW-DF2 single point on a slab in our DFT code, with a search for lower electronic states, 3 runs (96 to 103 atoms): 51 to 1,028 s each on 16 vCPUs (AMD EPYC, Intel Xeon).", "r²SCAN+rVV10 single point on a slab in our DFT code, with a search for lower electronic states, 2 runs (96 to 103 atoms): 342 to 514 s each on 16 vCPUs (Intel Xeon).", "optB88-vdW single point on a slab in our DFT code, with a search for lower electronic states, 2 runs (96 to 103 atoms): 78 to 114 s each on 16 vCPUs (AMD EPYC).", "RPBE single point on a slab in our DFT code, with a search for lower electronic states, 2 runs (96 to 103 atoms): 72 to 153 s each on 16 vCPUs (AMD EPYC, Intel Xeon).", "searches for saddles and their ends with a learned potential, and not DFT (103 atoms): 26 s on one shared H100.", "rev-vdW-DF2 force constants of an adsorbate by finite differences in our DFT code, 2 runs (103 atoms): 1,583 to 1,924 s each on 16 vCPUs (Intel Xeon)."]}